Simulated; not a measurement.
{"formula": "Nb4Mo3Rh", "space_group": "Pmmm", "property": "orbital make-up of the electronic states", "method": {"name": "r²SCAN, with Löwdin's projections of the states", "program": "our DFT code", "known_error": "In our tests on 61 crystals, our DFT code and VASP agreed within 0.05 eV on a centre and 1 point on a share nine times in ten, but another choice of orbitals often changes a share by 10 to 60% of itself, and typically moves a centre by 0.1 eV, or by 0.3 for an early metal's d and 0.7 for a metal's p."}, "notes": ["Our DFT code projects the states on free atoms' orbitals, made orthogonal by Löwdin's method, and our own script averages over energy, so counts and shares are approximate.", "A shell's centre is the mean energy of the middle 80% of its filled states, over all its element's atoms, and its marks are the means around their 10% and 90% points. Its count includes its share of the bonds, so a formally empty shell has one too.", "Energies are from the Fermi level, and states are counted down to −12 eV, or −17 for Nb 4d and Mo 4d. A shell may have gaps between its marks, so its centre is a mean and needn't be a level. Weight in a distant band can pull a mark far out, and the centre too.", "Densities of states are of both spins, and are converged to about 5%, except beside narrow peaks and in dips. Those at the Fermi level are averaged over about 0.1 eV, so beside a steep edge they take in its tail.", "The rest of the states lies in shells that aren't named, such as most elements' outer s, or in no orbital, as between the atoms. Most metals' empty p shells aren't projected on, so their neighbours' counts and shares take in part of that weight."], "values": {"filled_shells": {"Nb 4d": {"electrons_per_atom": 4.1, "centre_eV": -2.48, "lower_mark_eV": -4.3, "upper_mark_eV": -0.8}, "Mo 4d": {"electrons_per_atom": 5.3, "centre_eV": -2.18, "lower_mark_eV": -4.0, "upper_mark_eV": -0.7}, "Rh 4d": {"electrons_per_atom": 8.2, "centre_eV": -3.43, "lower_mark_eV": -4.6, "upper_mark_eV": -1.4}}, "states_at_the_fermi_level_per_eV_per_atom": 0.65, "mean_states_per_eV_per_atom_in_ranges_from_the_fermi_level": {"−1.5 to 0 eV": 1.0, "−0.3 to 0 eV": 0.62, "0 to 0.3 eV": 0.55, "0 to 1.5 eV": 0.73}, "shares_at_the_fermi_level_percent": {"Mo 4d": 41, "Nb 4d": 33, "Rh 4d": 12, "the rest": 14}, "states_at_the_fermi_level_per_eV_per_atom_of_its_element": {"Nb 4d": 0.44, "Mo 4d": 0.71, "Rh 4d": 0.63}}, "structure": {"cell": {"a": 3.22, "b": 4.545, "c": 9.021}, "sites": [["Nb", "1a", 0, 0, 0], ["Nb", "1c", 0, 0, 0.5], ["Nb", "2r", 0, 0.5, 0.248], ["Mo", "1f", 0.5, 0.5, 0], ["Mo", "2s", 0.5, 0, 0.2559], ["Rh", "1h", 0.5, 0.5, 0.5]], "relaxed_in": "r²SCAN", "starting_structure": "a calculated one from the Alexandria database"}, "ground_state": {"method": "r²SCAN", "program": "our DFT code", "energy_above_hull_meV_per_atom": 11, "magnetic_order": "none"}, "notes_on_the_results": {"notes": ["Within 1.5 eV of the Fermi level the density of states, per eV and atom and averaged over about 0.1 eV, is highest (1.46) at −1.10 eV. Within 1.5 eV of the Fermi level it is lowest (0.53) at +0.20 eV."]}, "run_times": {"this_property": ["Our DFT code, r²SCAN single point with density of states (8 atoms, 352 k-points, 2,400-point k-mesh for the density of states): 21 s on 16 vCPUs (AMD EPYC)."]}}